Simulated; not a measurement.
{"series": "On chlorides, heavier halides and chlorinated surfaces, a metal atom takes 1 CH₃ in exchange for the surface's halide", "what_changes": "the surface", "about": "These values are gathered from the members' own records, and the series may have further members that aren't given here. A pair of members is compared in the methods that have both. The methods disagree on it if two put it in opposite orders, each by more than any stated margin, and it's otherwise too close to tell if one is within that margin. Signs are counted likewise. A percentage is null where the mean size is within the margin. Agreement between methods doesn't show that they're right.", "quantities": [{"quantity": "the energy to take up the last ligand from its acid, in eV"}, {"quantity": "the energy for the atom to leave with its ligands, in eV"}, {"quantity": "the energy of the whole removal from this site, in eV"}, {"quantity": "the energy of the whole removal from the bulk crystal, in eV", "methods_and_checks": ["A model of a step in thermal atomic layer etching. Materials and reagents are varied systematically, so this pair needn't be a known or workable etch. Each value is the energy of its equation's right side less the left, so a large positive one is a very unfavourable step. What isn't in square brackets is a gas. Each gas is the one written molecule, though some would condense or form dimers, as those of Al and Ga do strongly. Plane-wave PAW DFT, with no zero-point terms. Learned potentials proposed the structures, r²SCAN+rVV10 converged them, and any other method is a single point on those. RPBE has no dispersion term, so can put a state that dispersion binds, as it does a large adsorbed molecule, far too high. This sort missed our check against the temperatures at which chlorosilanes and TiCl₄ begin to etch fluoride powders, which tests only an order. Over 17 cases, the energy of an atom's whole removal from one flat face in r²SCAN+rVV10 put 28 of 38 like pairs (74%) in the measured order, where the mark was 75% and chance gives 50%. Those cases rest on seven slabs, and no other ligand or sort of surface was tested. With two or more ligands on the atom, one search alone can miss a far lower form. "], "members": [{"member": "AgCl(100)", "note": "[Ag's share of the crystal] + CH₄ → Ag(CH₃) + HCl. It doesn't depend on the face. Its own record lists a doubt.", "r²SCAN+rVV10": 3.99, "HSE06-D3(BJ)": 3.95, "rev-vdW-DF2": 3.33, "RPBE": 2.39, "ωB97M-V": 4.01}, {"member": "CoCl₂(10-14)", "note": "[Co's share of the crystal] + CH₄ → CoCl(CH₃) + HCl. It doesn't depend on the face.", "r²SCAN+rVV10": 4.26, "HSE06-D3(BJ)": 4.27, "rev-vdW-DF2": 3.78, "RPBE": 2.63, "ωB97M-V": 4.3}, {"member": "CoCl₂(10-14) with one added CoCl₂ unit", "note": "[Co's share of the crystal] + CH₄ → CoCl(CH₃) + HCl. It doesn't depend on the face.", "r²SCAN+rVV10": 4.26, "HSE06-D3(BJ)": 4.27, "rev-vdW-DF2": 3.78, "RPBE": 2.63, "ωB97M-V": 4.3}, {"member": "CuCl(110)", "note": "[Cu's share of the crystal] + CH₄ → Cu(CH₃) + HCl. It doesn't depend on the face. Its own record lists a doubt.", "r²SCAN+rVV10": 4.05, "HSE06-D3(BJ)": 4.07, "rev-vdW-DF2": 3.44, "RPBE": 2.62, "ωB97M-V": 3.9}, {"member": "CuCl₂(001)", "note": "[Cu's share of the crystal] + CH₄ → CuCl(CH₃) + HCl. It doesn't depend on the face. Its own record lists a doubt.", "r²SCAN+rVV10": 3.51, "HSE06-D3(BJ)": 3.55, "rev-vdW-DF2": 2.98, "RPBE": 1.95}, {"member": "CuI(110)", "note": "[Cu's share of the crystal] + CH₄ → Cu(CH₃) + HI. It doesn't depend on the face. Its own record lists a doubt.", "r²SCAN+rVV10": 4.54, "HSE06-D3(BJ)": 4.8, "rev-vdW-DF2": 3.94, "RPBE": 3.12, "ωB97M-V": 4.46}, {"member": "FeCl₂(10-14)", "note": "[Fe's share of the crystal] + CH₄ → FeCl(CH₃) + HCl. It doesn't depend on the face. Its own record lists a doubt.", "r²SCAN+rVV10": 4.18, "HSE06-D3(BJ)": 4.19, "rev-vdW-DF2": 3.84, "RPBE": 2.62}, {"member": "LaCl₃(10-10)", "note": "[La's share of the crystal] + CH₄ → LaCl₂(CH₃) + HCl. It doesn't depend on the face.", "r²SCAN+rVV10": 6.25, "HSE06-D3(BJ)": 6.35, "rev-vdW-DF2": 5.85, "RPBE": 4.15, "ωB97M-V": 6.53}, {"member": "MgCl₂(10-14)", "note": "[Mg's share of the crystal] + CH₄ → MgCl(CH₃) + HCl. It doesn't depend on the face.", "r²SCAN+rVV10": 4.96, "HSE06-D3(BJ)": 4.96, "rev-vdW-DF2": 4.51, "RPBE": 3.62, "ωB97M-V": 4.87}, {"member": "MnCl₂(10-14)", "note": "[Mn's share of the crystal] + CH₄ → MnCl(CH₃) + HCl. It doesn't depend on the face.", "r²SCAN+rVV10": 4.39, "HSE06-D3(BJ)": 4.44, "rev-vdW-DF2": 3.92, "RPBE": 2.87, "ωB97M-V": 4.52}, {"member": "NiCl₂(10-14)", "note": "[Ni's share of the crystal] + CH₄ → NiCl(CH₃) + HCl. It doesn't depend on the face.", "r²SCAN+rVV10": 4.48, "HSE06-D3(BJ)": 4.36, "rev-vdW-DF2": 3.87, "RPBE": 2.69, "ωB97M-V": 4.4}, {"member": "NiCl₂(10-14) with one added NiCl₂ unit", "note": "[Ni's share of the crystal] + CH₄ → NiCl(CH₃) + HCl. It doesn't depend on the face.", "r²SCAN+rVV10": 4.48, "HSE06-D3(BJ)": 4.36, "rev-vdW-DF2": 3.87, "RPBE": 2.69, "ωB97M-V": 4.4}, {"member": "δ-ZnCl₂(100)", "note": "[Zn's share of the crystal] + CH₄ → ZnCl(CH₃) + HCl. It doesn't depend on the face.", "r²SCAN+rVV10": 2.99, "HSE06-D3(BJ)": 2.98, "rev-vdW-DF2": 2.56, "RPBE": 1.71, "ωB97M-V": 2.92}], "agreement": {"margin": 0.03, "all methods but RPBE": {"on_each_member's_sign": {"agree": 13, "disagree": 0}, "on_each_pair's_order": {"agree": 68, "disagree": 6, "too_close_to_tell": 4}}, "all methods": {"on_each_member's_sign": {"agree": 13, "disagree": 0}, "on_each_pair's_order": {"agree": 65, "disagree": 6, "too_close_to_tell": 7}}, "HSE06-D3(BJ) against r²SCAN+rVV10": {"on_each_member's_sign": {"agree": 13, "disagree": 0}, "on_each_pair's_order": {"agree": 74, "disagree": 2, "too_close_to_tell": 2}, "mean_difference": 0.0162, "mean_absolute_difference_as_percent_of_the_mean_size": 1.4, "mean_absolute_difference_in_changes_between_members_as_percent_of_their_mean_size": 12.7}, "rev-vdW-DF2 against r²SCAN+rVV10": {"on_each_member's_sign": {"agree": 13, "disagree": 0}, "on_each_pair's_order": {"agree": 69, "disagree": 4, "too_close_to_tell": 5}, "mean_difference": -0.513, "mean_absolute_difference_as_percent_of_the_mean_size": 11.8, "mean_absolute_difference_in_changes_between_members_as_percent_of_their_mean_size": 14.4}, "ωB97M-V against r²SCAN+rVV10": {"on_each_member's_sign": {"agree": 11, "disagree": 0}, "on_each_pair's_order": {"agree": 49, "disagree": 4, "too_close_to_tell": 2}, "mean_difference": -0.00364, "mean_absolute_difference_as_percent_of_the_mean_size": 2.2, "mean_absolute_difference_in_changes_between_members_as_percent_of_their_mean_size": 16.7}, "RPBE against r²SCAN+rVV10": {"on_each_member's_sign": {"agree": 13, "disagree": 0}, "on_each_pair's_order": {"agree": 69, "disagree": 2, "too_close_to_tell": 7}, "mean_difference": -1.59, "mean_absolute_difference_as_percent_of_the_mean_size": 36.7, "mean_absolute_difference_in_changes_between_members_as_percent_of_their_mean_size": 30.6}}}]}